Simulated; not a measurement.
{"title": "First ligand exchange, on hydroxylated monoclinic HfO₂(-111), with 2.3 terminal OH and 2.3 bridging OH per nm²: SiPh(OMe)₃ binds at O–H and loses OMe as MeOH", "sort": "first ligand exchange", "process": "Steps of this sort occur in an inhibitor's adsorption for area-selective deposition. These molecules and this surface are one of many combinations that were calculated for comparison, and need not be a working process.", "equation": "O–H* + SiPh(OMe)₃ → O–SiPh(OMe)₂* + MeOH", "notation": "A star marks what is bound to the surface. Ph is phenyl and OMe is methoxo.", "surface": "hydroxylated monoclinic HfO₂(-111), with 2.3 terminal OH and 2.3 bridging OH per nm²", "molecules": ["SiPh(OMe)₃, trimethoxy(phenyl)silane", "MeOH, methanol"], "series": [{"series": "on several surfaces: SiPh(OMe)₃ binds at X–H and loses OMe as MeOH", "what_changes": "the surface", "here": "hydroxylated monoclinic HfO₂(-111), with 2.3 terminal OH and 2.3 bridging OH per nm²"}, {"series": "on hydroxylated monoclinic HfO₂(-111), with 2.3 terminal OH and 2.3 bridging OH per nm²: a precursor of Si binds at O–H and loses OMe as MeOH", "what_changes": "the rest of the precursor", "here": "SiPh(OMe)₃"}], "method": {"slab": "The slab was cut from the bulk crystal, with 3 trilayers, of which the lowest is held. Water was split on it, at places that were sought with the learned potential PET-MAD and ranked in r²SCAN+rVV10. Its back has the same ending, which is held too. The cell has r²SCAN+rVV10's own lattice constants. A terminal OH can lean over to bridge two Hf at almost no change of energy, so an adsorbate can move it. On the like face of ZrO₂ every OH is bridging. For this record DFT relaxed all but the 45 held atoms of the slab's 126 (Hf₃₆H₁₂O₇₈), in a periodic cell of 11.87 by 12.09 Å at 114° (1.31 nm²) that is 30 Å high.", "dft": "Plane-wave PAW DFT in our DFT code, with a cutoff of 540 eV (around which the plane waves fade out), the Γ point alone, Gaussian smearing of 0.01 eV and a dipole correction. Each gas is one molecule in a box, at the same cutoff. Structures were converged on r²SCAN+rVV10's own forces, to 0.03 eV/Å unless a doubt says otherwise, by our optimiser, in which a learned potential only chooses the next point. Each energy is then a single point with a search for lower electronic states, magnetic ones included. The values in HSE06-D3(BJ), rev-vdW-DF2, RPBE and ωB97M-V are such single points on r²SCAN+rVV10's structures, and not those methods' own minima or saddles. RPBE has no dispersion term, so can put a state that dispersion binds, as it does a large adsorbed molecule, far too high.", "search": "Paths were searched with the potential PET-MAD (PET-MAD-S 1.6, learned from r²SCAN without spin), with D3(BJ) added. From 16 choices of reacting atoms it relaxed 224 poses with the bonds half made, tried to climb from 41 of them to saddles, and drove the bonds from 20 other starts, and found 18 paths, repeats included. The choices were of these sorts: at an OH bonded to one Hf, with that group's own hydrogen; at an OH bonded to two Hf, with that group's own hydrogen; at an OH bonded to two Hf, with the proton of a neighbour, an OH bonded to one Hf; at an OH bonded to one Hf, with the proton of a neighbour, an OH bonded to two Hf; at an O atom bonded to three Hf, with the proton of a neighbour, an OH bonded to two Hf; at an O atom bonded to three Hf, with the proton of a neighbour, an OH bonded to one Hf. A second learned potential made 192 further searches for saddles and relaxed 200 poses of the adsorbed gas. 6 of the lowest paths were then tried in DFT. The record gives one that runs downhill from the gas if there is one, and otherwise the lowest, preferring those without side reactions. Each saddle has a negative curvature in DFT, and was followed down on both sides. A lower path, or another reaction altogether, may exist. Any barrier between the gas and the path's start wasn't searched for in DFT.", "zero_point_terms": "They are harmonic, from the vibrations of 15 atoms at and around the reacting bonds, with all the others held. Each is for r²SCAN+rVV10's own states, and needn't suit a method whose value is between others. None is given for a value whose free molecule isn't wholly among those atoms.", "warnings": "The optimiser's points go through the program's interface for dynamics, which can warn of a trajectory's energy whenever the search jumps to an unrelated structure. A real change of electronic state at a given structure shows against its single point, and is then listed as a doubt."}, "known_errors": ["This sort of step missed our check against measurements. Against 4 measured apparent activation energies, of silanes with silica's OH and of water with Al–CH₃, with zero-point terms added, r²SCAN+rVV10 was off by 0.27 eV on average (31% of their mean size), and too low in 2. On the same structures the error was 0.26 eV (30%) in HSE06-D3(BJ), 0.28 eV (33%) in rev-vdW-DF2, 0.48 eV (56%) in RPBE. Of 5 differences over 0.3 eV between those cases, r²SCAN+rVV10 had the right sign in 3, and was off by 0.45 eV (55%) on average. One reference was measured in supercritical CO₂, and one is our slope through two measured rates. No barrier of a metal precursor, or on a nitride, was checked. As a rough test of energies, one molecule's ligand exchanges in r²SCAN+rVV10 released this share of a whole cycle's measured heat, which includes the film's condensation: 72% for Al₂O₃.", "In 97 random steps of this kind, searched with one potential, a second search with twice the tries found a path more than 0.1 eV lower, or one with no barrier, in 16, where barriers averaged 0.9 eV. Three slower ones hadn't ended, and neither search can find a mechanism that wasn't among its routes.", "On our structures, mostly of non-metals, VASP's single points repeated 133 of r²SCAN+rVV10's barriers to 0.008 eV on average (1% of their mean size), and 159 reaction energies to 0.012 eV (1%). A finer k-mesh moved such values by under 0.01 eV on average (under 1%), and by 0.17 eV at most.", "Energies are electronic ones, extrapolated to no smearing, with no zero-point, thermal or entropy terms and no spin–orbit coupling. They hold for this slab and coverage, and the slab's size wasn't varied for this case."], "doubts": ["Some of these results are doubtful; see the notes after them."], "reacting_bonds": {"site_and_mechanism": "at an O atom bonded to three Hf, with the proton of a neighbour, an OH bonded to one Hf", "bonds_to_form": ["H124–O140", "Si127–O109"], "bonds_to_break": ["O121–H124", "Si127–O140"]}, "outcome": "One saddle was found on the path. The path's largest rise is from the path's end to the products apart.", "values": [{"quantity": "barrier, for a later part of the step", "definition": "The energy of the saddle less that of the path's start.", "eV": {"r²SCAN+rVV10": 0.68, "HSE06-D3(BJ)": 0.79, "rev-vdW-DF2": 0.67, "RPBE": 0.77, "ωB97M-V": 0.77}, "agreement": "The slab's 4 methods with dispersion span 0.12 eV, or 18% of r²SCAN+rVV10's value.", "zero_point_term_to_add_eV": {"r²SCAN+rVV10": -0.06}}, {"quantity": "saddle's energy from the gas, for a later part of the step", "definition": "The energy of the saddle less that of the reactants apart. It's negative where the saddle lies below the gas's level.", "eV": {"r²SCAN+rVV10": -1.76, "HSE06-D3(BJ)": -1.79, "rev-vdW-DF2": -1.27, "RPBE": 1.25, "ωB97M-V": -1.76}, "agreement": "The slab's 4 methods with dispersion agree on the sign, and span 0.52 eV, or 30% of r²SCAN+rVV10's value. RPBE, without dispersion, has the opposite sign to r²SCAN+rVV10."}, {"quantity": "reverse barrier, for a part of the step", "definition": "The energy of the saddle less that of the path's end.", "eV": {"r²SCAN+rVV10": 1.51, "HSE06-D3(BJ)": 1.62, "rev-vdW-DF2": 1.48, "RPBE": 1.89, "ωB97M-V": 1.64}, "agreement": "The slab's 4 methods with dispersion span 0.16 eV, or 11% of r²SCAN+rVV10's value.", "zero_point_term_to_add_eV": {"r²SCAN+rVV10": -0.1}}, {"quantity": "largest rise", "definition": "Each method's own largest rise from one state to a later one, between the reactants and the products, among the states that it calculated. In r²SCAN+rVV10 it's from the path's end to the products apart.", "eV": {"r²SCAN+rVV10": 1.21, "HSE06-D3(BJ)": 1.15, "rev-vdW-DF2": 1.04, "RPBE": 1.25, "ωB97M-V": 1.21}, "agreement": "The slab's 4 methods with dispersion span 0.17 eV, or 14% of r²SCAN+rVV10's value.", "zero_point_term_to_add_eV": {"r²SCAN+rVV10": -0.08}}, {"quantity": "adsorption energy", "definition": "The energy of the adsorbed complex less that of the reactants apart. It's negative where the gas binds, before it reacts. Only places near the reacting sites were searched.", "eV": {"r²SCAN+rVV10": -2.35, "HSE06-D3(BJ)": -2.46, "rev-vdW-DF2": -1.89, "RPBE": 0.48, "ωB97M-V": -2.52}, "agreement": "The slab's 4 methods with dispersion agree on the sign, and span 0.63 eV, or 27% of r²SCAN+rVV10's value. RPBE, without dispersion, has the opposite sign to r²SCAN+rVV10."}, {"quantity": "reaction energy", "definition": "The energy of the products apart less that of the reactants apart. It's negative where the step releases energy. The surface after was relaxed from this path's end, and may not be in its lowest form.", "eV": {"r²SCAN+rVV10": -2.06, "HSE06-D3(BJ)": -2.27, "rev-vdW-DF2": -1.71, "RPBE": -0.3, "ωB97M-V": -2.18}, "agreement": "The slab's 4 methods with dispersion agree on the sign, and span 0.56 eV, or 27% of r²SCAN+rVV10's value. RPBE, without dispersion, has the same sign as r²SCAN+rVV10."}, {"quantity": "reaction energy before anything leaves", "definition": "The energy of the path's end less that of the reactants apart.", "eV": {"r²SCAN+rVV10": -3.27, "HSE06-D3(BJ)": -3.42, "rev-vdW-DF2": -2.75, "RPBE": -0.64, "ωB97M-V": -3.39}, "agreement": "The slab's 4 methods with dispersion agree on the sign, and span 0.67 eV, or 20% of r²SCAN+rVV10's value. RPBE, without dispersion, has the same sign as r²SCAN+rVV10."}, {"quantity": "desorption energy of what leaves", "definition": "The energy of the products apart less that of the path's end. It includes the surface's relaxation afterwards, and no barrier to it was searched for.", "eV": {"r²SCAN+rVV10": 1.21, "HSE06-D3(BJ)": 1.15, "rev-vdW-DF2": 1.04, "RPBE": 0.34, "ωB97M-V": 1.21}, "agreement": "The slab's 4 methods with dispersion agree on the sign, and span 0.17 eV, or 14% of r²SCAN+rVV10's value. RPBE, without dispersion, has the same sign as r²SCAN+rVV10.", "zero_point_term_to_add_eV": {"r²SCAN+rVV10": -0.08}}], "notes": ["A separate search over sites and conformers found no product of this equation alone that lies more than 0.05 eV below this path's.", "No rate is given, since the barrier or the vibrations that were calculated don't support one."], "states": {"about": "All of these are r²SCAN+rVV10's, unless a key names another method. An atom's number is its place in the cell, and a bonded neighbour is any atom within about 1.3 times the sum of the covalent radii, which at a saddle can be a mere contact. Energies count from the surface before the step, with any arriving gas far away. An imaginary wavenumber is from DFT's curvature along a direction that the optimiser's model gave, so its size is a lower limit. Stiff vibrations are the harmonic ones above 1300 cm⁻¹, of the atoms around the reacting bonds alone. A slab's gap and edges are those of the whole thin slab at its k-points, surface states and underside included, so they aren't the material's own. Where a molecule has no bound empty level, its LUMO is a state of its box. The dipole is the whole cell's, and is positive where its positive end is on top.", "in_order": [{"state": "the surface before the step", "is": "a minimum", "lengths_Å": {"O121–H124": 0.96}, "stiff_vibrations_per_cm": [3843], "bonded_neighbours_Å": {"O109": "Hf107 2.16, Hf100 2.16, Hf97 2.19", "O121": "H124 0.96, Hf97 2.03", "H124": "O121 0.96"}, "bader_charges_e": {"O109": -1.38, "O121": -1.25, "H124": 0.57}, "gap_eV": {"r²SCAN+rVV10": 4.86, "HSE06-D3(BJ)": 5.98}, "band_edges_from_the_vacuum_eV": {"r²SCAN+rVV10": {"highest_filled": -7.01, "lowest_empty": -2.15}, "HSE06-D3(BJ)": {"highest_filled": -7.74, "lowest_empty": -1.76}}, "dipole_e_Å": 0.01}, {"state": "the arriving gas", "is": "a molecule of SiC₉H₁₄O₃", "lengths_Å": {"Si127–O140": 1.64}, "stiff_vibrations_per_cm": [1483, 1497, 1500, 2998, 3056, 3098], "bonded_neighbours_Å": {"Si127": "O145 1.63, O150 1.63, O140 1.64, C133 1.85", "O140": "C139 1.42, Si127 1.64"}, "bader_charges_e": {"Si127": 3.23, "O140": -1.42}, "homo_lumo_gap_eV": {"r²SCAN+rVV10": 5.14, "HSE06-D3(BJ)": 5.9}}, {"state": "the adsorbed complex", "is": "a minimum off the path, the lowest that was found with the gas whole, which may lie at another site", "energy_eV": -2.35, "lengths_Å": {"Si127–O140": 1.68, "O145–Hf108": 2.18, "O150–Hf101": 2.22}, "stiff_vibrations_per_cm": [1484, 1497, 1504, 2974, 3030, 3043, 3820], "bonded_neighbours_Å": {"Hf101": "O80 2.07, O105 2.08, O111 2.13, O95 2.15, O89 2.22, O150 2.22, O113 2.25", "Hf108": "O82 2.05, O95 2.05, O87 2.13, O110 2.16, O115 2.16, O145 2.18, O113 2.38", "Si127": "O140 1.68, O150 1.73, O145 1.74, O113 1.90, C133 1.86", "O140": "C139 1.40, Si127 1.68", "O145": "C144 1.44, Si127 1.74, Hf108 2.18", "O150": "C149 1.45, Si127 1.73, Hf101 2.22"}, "bader_charges_e": {"Hf101": 2.74, "Hf108": 2.75, "Si127": 3.23, "O140": -1.41, "O145": -1.39, "O150": -1.39, "sum over the atoms from the gas": 0.09}, "gap_eV": {"r²SCAN+rVV10": 4.46, "HSE06-D3(BJ)": 5.3}, "dipole_e_Å": 0.33, "other_bonds_since_the_reactants": "Hf101–O150, Hf108–O145 and O113–Si127 formed"}, {"state": "the path's start", "is": "a minimum", "energy_eV": -2.44, "lengths_Å": {"H124–O140": 1.62, "Si127–O109": 1.76, "O121–H124": 0.98, "Si127–O140": 3.13}, "stiff_vibrations_per_cm": [1467, 1494, 1519, 2906, 2996, 3036, 3394], "bonded_neighbours_Å": {"O109": "Si127 1.76, Hf100 2.25, Hf107 2.33, Hf97 2.44", "O121": "H124 0.98, Si127 1.64", "H124": "O121 0.98", "Si127": "O121 1.64, O109 1.76, O150 1.81, O145 1.88, C133 1.89", "O140": "C139 1.40, Hf97 2.02"}, "bader_charges_e": {"O109": -1.52, "O121": -1.48, "H124": 0.63, "Si127": 3.22, "O140": -1.24, "sum over the atoms from the gas": 0.27}, "gap_eV": {"r²SCAN+rVV10": 4.1, "HSE06-D3(BJ)": 4.92}, "dipole_e_Å": 0.1, "other_bonds_since_the_reactants": "Hf97–O140, Hf100–O150, Hf107–O145 and O121–Si127 formed, and Hf97–O121 parted"}, {"state": "the saddle", "is": "a saddle", "energy_eV": -1.76, "lengths_Å": {"H124–O140": 1.26, "Si127–O109": 1.76, "O121–H124": 1.12, "Si127–O140": 3.03}, "angles_deg": {"O121–H124–O140": 150, "Si127–O140–H124": 40, "O140–Si127–O109": 84}, "imaginary_wavenumber_per_cm": 181, "stiff_vibrations_per_cm": [1347, 1462, 1501, 1528, 1774, 2818, 3008, 3099], "bonded_neighbours_Å": {"O109": "Si127 1.76, Hf100 2.19, Hf107 2.26, Hf97 2.38", "O121": "H124 1.12, Si127 1.67, Hf97 2.53", "H124": "O121 1.12", "Si127": "O121 1.67, O150 1.75, O109 1.76, O145 1.83, C133 1.89", "O140": "C139 1.40, Hf97 2.26"}, "bader_charges_e": {"O109": -1.5, "O121": -1.5, "H124": 0.63, "Si127": 3.23, "O140": -1.23}, "gap_eV": {"r²SCAN+rVV10": 4.54, "HSE06-D3(BJ)": 5.35}, "dipole_e_Å": 0.39, "other_bonds_since_the_reactants": "Hf97–O140, Hf100–O150, Hf107–O145 and O121–Si127 formed, and Hf97–O121 parted"}, {"state": "the path's end", "is": "a minimum", "energy_eV": -3.27, "lengths_Å": {"H124–O140": 0.97, "Si127–O109": 1.79, "O121–H124": 4.04, "Si127–O140": 5.43}, "stiff_vibrations_per_cm": [1341, 1460, 1497, 1511, 3031, 3110, 3159, 3756], "bonded_neighbours_Å": {"O109": "Si127 1.79, Hf100 2.22, Hf107 2.22, Hf97 2.32", "O121": "Si127 1.64, Hf97 2.05", "H124": "O140 0.97", "Si127": "O121 1.64, O150 1.77, O109 1.79, O145 1.80, C133 1.90", "O140": "H124 0.97, C139 1.44, Hf108 2.27"}, "bader_charges_e": {"O109": -1.5, "O121": -1.52, "H124": 0.61, "Si127": 3.23, "O140": -1.17}, "gap_eV": {"r²SCAN+rVV10": 4.72, "HSE06-D3(BJ)": 5.54}, "dipole_e_Å": 0.57, "other_bonds_since_the_reactants": "Hf100–O150, Hf107–O145, Hf108–O140 and O121–Si127 formed"}, {"state": "the surface after the step", "is": "a minimum", "lengths_Å": {"Si127–O109": 1.8}, "bonded_neighbours_Å": {"O109": "Si127 1.80, Hf100 2.22, Hf107 2.22, Hf97 2.30", "O121": "Si127 1.65, Hf97 2.04", "Si127": "O121 1.65, O150 1.77, O109 1.80, O145 1.80, C133 1.89"}, "bader_charges_e": {"O109": -1.49, "O121": -1.52, "Si127": 3.23}, "gap_eV": {"r²SCAN+rVV10": 4.41, "HSE06-D3(BJ)": 5.22}, "band_edges_from_the_vacuum_eV": {"r²SCAN+rVV10": {"highest_filled": -6.23, "lowest_empty": -1.82}, "HSE06-D3(BJ)": {"highest_filled": -6.65, "lowest_empty": -1.43}}, "dipole_e_Å": 0.26, "other_bonds_since_the_reactants": "Hf100–O150, Hf107–O145 and O121–Si127 formed"}, {"state": "the leaving gas", "is": "a molecule of CH₄O", "lengths_Å": {"H124–O140": 0.96}, "stiff_vibrations_per_cm": [1376, 1475, 1495, 1508, 2989, 3037, 3113, 3832], "bonded_neighbours_Å": {"H124": "O140 0.96", "O140": "H124 0.96, C139 1.42"}, "bader_charges_e": {"H124": 0.56, "O140": -1.11}, "homo_lumo_gap_eV": {"r²SCAN+rVV10": 6.43, "HSE06-D3(BJ)": 7.07}}]}, "structures": {"about": "Positions in Å of the reacting groups and the atoms that hold them, with the vacuum along +z. The slab is periodic in its plane, so two bonded atoms may be printed a cell apart. The minima and saddles are r²SCAN+rVV10's.", "the path's start": "Hf97 -3.67 9.34 14.81; Hf100 -1.10 6.79 14.96; Hf107 -0.58 10.95 15.18; Hf108 -6.88 7.16 15.01; O109 -1.46 8.86 15.75; O121 -2.32 8.70 18.52; H124 -3.12 8.96 18.03; Si127 -1.08 8.78 17.46; C128 1.68 8.14 18.16; C129 2.78 8.11 19.00; C130 2.72 8.70 20.25; C131 1.53 9.30 20.66; C132 0.43 9.33 19.81; C133 0.48 8.77 18.53; H134 1.73 7.64 17.20; H135 3.69 7.61 18.68; H136 3.58 8.68 20.92; H137 1.46 9.74 21.65; H138 -0.49 9.76 20.17; C139 -5.15 9.99 17.48; O140 -4.08 9.39 16.79; H141 -6.12 9.55 17.18; H142 -5.06 9.82 18.55; H143 -5.17 11.07 17.31; C144 -1.17 11.60 18.27; O145 -1.14 10.64 17.21; H146 -1.59 12.53 17.88; H147 -0.16 11.78 18.65; H148 -1.80 11.22 19.07; C149 -1.00 6.03 18.13; O150 -0.95 7.01 17.09; H151 -0.61 6.46 19.05; H152 -2.03 5.71 18.28; H153 -0.36 5.19 17.84", "the saddle": "Hf97 -3.66 9.39 14.86; Hf100 -1.08 6.82 14.88; Hf107 -0.57 10.94 15.18; Hf108 -6.86 7.17 15.06; O109 -1.43 8.88 15.53; O121 -3.27 8.30 17.11; H124 -3.78 9.28 17.26; Si127 -1.64 8.68 17.27; C128 0.02 9.05 19.57; C129 0.33 9.05 20.93; C130 -0.65 8.73 21.87; C131 -1.93 8.41 21.44; C132 -2.23 8.40 20.08; C133 -1.27 8.72 19.12; H134 0.79 9.30 18.85; H135 1.33 9.30 21.25; H136 -0.41 8.73 22.92; H137 -2.70 8.16 22.17; H138 -3.24 8.13 19.76; C139 -5.30 10.88 17.34; O140 -4.08 10.43 16.82; H141 -6.12 10.16 17.15; H142 -5.24 10.96 18.43; H143 -5.56 11.87 16.95; C144 -1.58 11.46 18.19; O145 -1.37 10.49 17.16; H146 -2.17 12.27 17.77; H147 -0.62 11.83 18.55; H148 -2.12 11.00 19.02; C149 -0.89 6.08 18.02; O150 -0.88 7.12 17.04; H151 -0.35 6.40 18.91; H152 -1.92 5.82 18.28; H153 -0.37 5.23 17.59", "the path's end": "Hf97 -3.67 9.30 14.77; Hf100 -1.09 6.80 14.90; Hf107 -0.60 10.92 15.15; Hf108 -6.89 7.18 15.13; O109 -1.50 8.91 15.47; O121 -3.60 8.76 16.75; H124 -6.76 6.46 17.73; Si127 -2.01 8.82 17.18; C128 -0.86 8.97 19.82; C129 -0.86 8.90 21.21; C130 -2.04 8.64 21.89; C131 -3.22 8.46 21.17; C132 -3.21 8.53 19.78; C133 -2.03 8.79 19.08; H134 0.08 9.17 19.30; H135 0.06 9.04 21.76; H136 -2.05 8.58 22.97; H137 -4.15 8.26 21.70; H138 -4.13 8.40 19.23; C139 -8.35 7.62 18.17; O140 -7.21 7.24 17.38; H141 -8.67 8.58 17.78; H142 -9.16 6.89 18.07; H143 -8.04 7.72 19.21; C144 -1.72 11.50 18.17; O145 -1.49 10.54 17.12; H146 -1.88 12.47 17.70; H147 -0.86 11.54 18.83; H148 -2.61 11.22 18.74; C149 -1.22 6.19 18.05; O150 -1.24 7.23 17.07; H151 -0.87 6.57 19.01; H152 -2.21 5.76 18.17; H153 -0.52 5.42 17.70"}, "notes_on_the_results": {"doubts": ["At the path's start Si127–O140 parted already. No saddle was located for that, and one may lie higher."]}, "run_times": ["search for the step's paths with the learned potential PET-MAD and D3(BJ) (153 atoms): 15,570 s on 16 vCPUs (AMD EPYC).", "first guesses at the step's saddles with the learned potential PET-MAD and D3(BJ) (153 atoms): 681 s on 16 vCPUs (AMD EPYC).", "searches for saddles and their ends with a learned potential, and not DFT, 3 runs (153 atoms): 34 to 305 s each on one shared H100.", "turning groups about their bonds, with no energies: 4 s on 4 vCPUs (AMD EPYC).", "relaxations with a learned potential, and not DFT, 2 runs (147 to 153 atoms): 45 to 65 s each on one shared H100.", "checks of the proposed structures with the learned potential PET-MAD and D3(BJ), 2 runs (153 atoms): 100 to 1,010 s each on 8 vCPUs (AMD EPYC).", "r²SCAN+rVV10 relaxation in our DFT code, with the learned potential PET-MAD choosing the steps, 10 runs (126 to 153 atoms): 46 to 251 s each on 16 vCPUs (AMD EPYC, Intel Xeon).", "r²SCAN+rVV10 single point in our DFT code, with a search for lower electronic states, 13 runs (126 to 153 atoms): 105 to 649 s each on 16 vCPUs (AMD EPYC, Intel Xeon).", "r²SCAN+rVV10 relaxation of a molecule in our DFT code, with the learned potential PET-MAD choosing the steps (27 atoms): 42 s on 16 vCPUs (AMD EPYC).", "r²SCAN+rVV10 single point of a molecule in our DFT code, with a search for lower electronic states (27 atoms): 62 s on 16 vCPUs (AMD EPYC).", "r²SCAN+rVV10 search for saddles and their ends in our DFT code, with the learned potential PET-MAD choosing the steps, 3 runs (153 atoms): 994 to 4,610 s each on 16 vCPUs (AMD EPYC).", "search for the lowest product with the learned potential PET-MAD and D3(BJ) (153 atoms): 1,036 s on 16 vCPUs (AMD EPYC).", "r²SCAN+rVV10 relaxation of a molecule in our DFT code, with the learned potential PET-MAD choosing the steps, 2 runs (6 atoms): 27 to 29 s each on 8 vCPUs (AMD EPYC).", "r²SCAN+rVV10 single point of a molecule in our DFT code, with a search for lower electronic states, 2 runs (6 atoms): 22 to 33 s each on 8 vCPUs (AMD EPYC, Intel Xeon).", "rev-vdW-DF2 single point of a molecule in our DFT code, with a search for lower electronic states (27 atoms): 36 s on 16 vCPUs (AMD EPYC).", "RPBE single point of a molecule in our DFT code, with a search for lower electronic states (27 atoms): 26 s on 16 vCPUs (Intel Xeon).", "HSE06-D3(BJ) single point of a molecule in our DFT code, with a search for lower electronic states (27 atoms): 10 s on one H200.", "ωB97M-V single point of a molecule in our DFT code, with a search for lower electronic states (27 atoms): 22 s on one H200.", "rev-vdW-DF2 single point of a molecule in our DFT code, with a search for lower electronic states (6 atoms): 23 s on 8 vCPUs (Intel Xeon).", "RPBE single point of a molecule in our DFT code, with a search for lower electronic states (6 atoms): 14 s on 8 vCPUs (Intel Xeon).", "HSE06-D3(BJ) single point of a molecule in our DFT code, with a search for lower electronic states (6 atoms): 24 s on 8 vCPUs (Intel Xeon).", "ωB97M-V single point of a molecule in our DFT code, with a search for lower electronic states (6 atoms): 50 s on 8 vCPUs (AMD EPYC).", "rev-vdW-DF2 single point in our DFT code, with a search for lower electronic states, 2 runs (126 to 153 atoms): 72 to 126 s each on 16 vCPUs (AMD EPYC).", "RPBE single point in our DFT code, with a search for lower electronic states, 2 runs (126 to 153 atoms): 60 to 89 s each on 16 vCPUs (AMD EPYC).", "HSE06-D3(BJ) single point in our DFT code, with a search for lower electronic states, 2 runs (126 to 153 atoms): 18 to 22 s each on one H200.", "ωB97M-V single point in our DFT code, with a search for lower electronic states, 2 runs (126 to 153 atoms): 51 to 56 s each on one H200.", "rev-vdW-DF2 single points on 4 structures in our DFT code, with a search for lower electronic states (153 atoms): 549 s on 16 vCPUs (AMD EPYC).", "RPBE single points on 4 structures in our DFT code, with a search for lower electronic states (153 atoms): 434 s on 16 vCPUs (AMD EPYC).", "HSE06-D3(BJ) single points on 4 structures in our DFT code, with a search for lower electronic states (153 atoms): 85 s on one H200.", "ωB97M-V single points on 4 structures in our DFT code, with a search for lower electronic states (153 atoms): 200 s on one H200.", "r²SCAN+rVV10 force constants by finite differences in our DFT code, 7 runs (27 to 153 atoms): 440 to 2,002 s each on 16 vCPUs (AMD EPYC, Intel Xeon).", "r²SCAN+rVV10 force constants by finite differences in our DFT code (6 atoms): 142 s on 8 vCPUs (Intel Xeon)."]}